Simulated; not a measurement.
{"formula": "Fe3Ni3Al2", "space_group": "Pmmm", "property": "plasma frequency and Fermi velocity", "method": {"name": "r²SCAN", "program": "The DFT code and BoltzTraP2 26.3.1", "known_error": "In our tests on 28 metals, its plasma frequencies missed the measured ones by 13% in the median and were mostly too high, most of all in the magnets Fe and FeSn, at 1.7 and 2.6 times the measured."}, "notes": ["BoltzTraP2 interpolated the bands from 354 irreducible k-points. The sums over the Fermi surface are at 300 K, without spin–orbit coupling. The plasma frequency is Drude's, unscreened. All electrons are taken to have one mean free path λ, which isn't calculated. Correlations that make electrons heavier are left out.", "These are the figures of the magnetic order that is given, and can change much with that order.", "The remaining notes are on the crystal's structure and ground state.", "r²SCAN puts the magnetic metals Cr, Fe and Co too low in energy beside many of their compounds, so one that has been made can seem unstable, most of all where that element is among its competing phases.", "r²SCAN can give a metal moments that are too large, or that the real one lacks, and can choose the wrong order."], "values": {"plasma_frequency_eV": 5.09, "rms_fermi_velocity_1e5_m_per_s": 4.17, "resistivity_times_mean_free_path_1e-16_ohm_m2": 10.6, "lowest_plasma_frequency_eV": 4.73, "highest_plasma_frequency_eV": 5.27, "resistivity_times_mean_free_path_along_best_axis_1e-16_ohm_m2": 10.1, "resistivity_times_mean_free_path_along_worst_axis_1e-16_ohm_m2": 11.4, "spin_polarisation_of_current_percent": 72}, "structure": {"cell": {"a": 3.993, "b": 4.062, "c": 5.77}, "sites": [["Fe", "1a", 0, 0, 0], ["Fe", "2s", 0.5, 0, 0.248], ["Ni", "1c", 0, 0, 0.5], ["Ni", "1f", 0.5, 0.5, 0], ["Ni", "1h", 0.5, 0.5, 0.5], ["Al", "2r", 0, 0.5, 0.2536]], "relaxed_in": "r²SCAN", "starting_structure": "a calculated one from the Alexandria database"}, "ground_state": {"method": "r²SCAN", "program": "dft", "energy_above_hull_meV_per_atom": 75, "magnetic_order": "ferromagnetic"}, "notes_on_the_results": {"notes": ["The plasma frequency is 5.27 eV along b, 5.25 along a and 4.73 along c, with a root mean square of 5.09.", "The resistivity times λ is 10.1 × 10⁻¹⁶ Ω m² along a, 10.5 along b and 11.4 along c, with a harmonic mean of 10.6.", "The mean plasma frequency is 4.72 eV for the majority spin and 1.90 eV for the minority spin, which add in squares. In these sums the two spins have 0.16 and 0.51 states per eV and atom, with root-mean-square velocities of 7.86 and 1.79 × 10⁵ m/s. With one relaxation time, the current's spin polarisation is 72%, in favour of the majority spin."]}, "run_times": {"this_property": ["r²SCAN single point with band energies, 3 runs (8 atoms, 972 k-points, spin-polarised): from 10 s (bands at 354 k-points) to 22 s (bands at 148 k-points) on 16 vCPUs, summing to 44 s.", "BoltzTraP2, band interpolation and Boltzmann transport, 2 runs (8 atoms, 15 bands): 27 s (148 irreducible k-points) and 27 s (354 irreducible k-points) on 4 vCPUs (AMD EPYC).", "Together these used 15 vCPU-minutes."]}}